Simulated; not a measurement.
{"formula": "GeSbSe2I", "space_group": "C2/m", "property": "Mössbauer parameters", "of": {"nucleus": "121Sb"}, "method": {"name": "r²SCAN+rVV10", "program": "dft", "known_error": "In our tests its isomer shifts missed 16 measured ones by 0.5 mm/s on average, and its quadrupole couplings missed 83 measured ones of various elements, three of them Sb's, by 10% in the median."}, "notes": ["The parameters are for atoms at rest. Velocities are for the γ ray of 37.13 keV. The coupling is eQVzz, for the ground level's tabulated quadrupole moment Q of −543 mb (Stone, IAEA, INDC(NDS)-0833, 2021).", "The isomer shift is against InSb, from the density at the nucleus by a straight line that is fitted to the measured shifts of 16 sites. In our tests that line put InSb itself at +0.47 mm/s, and not at zero. How well it ranks similar crystals hasn't been tested.", "Spin–orbit coupling is left out, which can move the gradients at and beside Sb and I. In our tests it moved some heavy elements' by next to nothing, and Bi's in Bi₂Se₃ by over half.", "The remaining notes are on the crystal's structure and ground state.", "Without spin–orbit coupling, a narrow gap in r²SCAN+rVV10 of a compound of Sb, Te, Hg or Tl can be too wide as well as too narrow."], "values": {"sites": {"Sb": {"isomer_shift_mm_per_s": -6.06, "quadrupole_coupling_mm_per_s": 7.23, "Vzz_1e21_V_per_m2": -16.5, "asymmetry": 0.02, "Vzz_axis": "at 28° to its shortest bond (to Se)"}}}, "structure": {"cell": {"a": 13.358, "b": 4.062, "c": 10.439, "beta": 91.08}, "sites": [["Ge", "2a", 0, 0, 0], ["Ge", "2c", 0, 0, 0.5], ["Sb", "4i", 0.2922, 0, 0.1794], ["Se", "4i", 0.0769, 0, 0.756], ["Se", "4i", 0.359, 0, 0.9425], ["I", "4i", 0.3585, 0, 0.5867]], "relaxed_in": "r²SCAN+rVV10", "starting_structure": "a calculated one, made by putting other elements into a structure from the Materials Project or the Crystallography Open Database and relaxing it with the learned potential PET-OMat"}, "ground_state": {"method": "r²SCAN+rVV10", "program": "dft", "energy_above_hull_meV_per_atom": 55, "magnetic_order": "none"}, "notes_on_the_results": {"notes": ["By Löwdin's projections, Sb's valence shell holds 1.90 s and 2.50 p electrons, of which the p orbital along the axis of Vzz holds 0.92 electrons, and the two across it 0.79 each on average. These counts move charge from anions to cations, so they compare only between sites with like neighbours, and to about 0.03 electron. In our tests an imbalance of under 0.2 electron followed the gradient poorly. In a few test crystals an s electron was worth about −19 mm/s of shift, and a p electron +1."]}, "run_times": {"this_property": ["r²SCAN+rVV10 single point with electric field gradients (10 atoms, 144 k-points): 13 s on 16 vCPUs (Intel Xeon).", "r²SCAN+rVV10 single point (10 atoms, 144 k-points): 17 s on 16 vCPUs (Intel Xeon).", "Together these used 8.0 vCPU-minutes."]}}